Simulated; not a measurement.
{"series": "Core levels after adsorption of SiCl4 on amorphous HfO₂", "what_changes": "how the surface is ended", "about": "These values are gathered from the members' own records, and the series may have further members that aren't given here. A pair of members is compared in the methods that have both. The methods disagree on it if two put it in opposite orders, each by more than any stated margin, and it's otherwise too close to tell if one is within that margin. Signs are counted likewise. A percentage is null where the mean size is within the margin. Agreement between methods doesn't show that they're right.", "quantities": [{"quantity": "Si 2p3/2 binding energy from the clean face's vacuum level, in eV", "methods_and_checks": ["Plane-wave PAW DFT in VASP 6.6.1, as the difference of total energies with and without a core hole, corrected on a surface for the hole's periodic images. Each functional takes the same structure, which r²SCAN+rVV10 in our DFT code relaxed, mostly from a learned potential's proposal. Each element's binding energies are tied to one measured line, so the functionals' agreement on their size shows little, and it's their changes between members that test them. The runs have a frozen core, and on our test molecules r²SCAN's 2p shifts of Al, Si, P and S were on average 6 to 7% larger than all-electron PySCF's, by up to 0.6 eV, and some metals' were off by as large a share or more. A small shift whose initial- and final-state parts nearly cancel can be off by a larger one. A member with unlike atoms of an element gives the sort that its note names. Unless the quantity names an element, that atom can be of another element from one member to the next, as the one that binds comes first. Outside metals each face has its own zero, its vacuum level, so a change of binding energy between faces includes that of their potentials, and spectra wouldn't show it as it stands. Members can differ in their site and coverage, and their own records have the known errors."], "members": [{"member": "amorphous HfO₂ with 6.7 F per nm²", "note": "2p3/2 of Si in SiCl4, bonded to 4 Cl; its sort is unchecked against measurements", "r²SCAN": 110.06, "HSE06": 110.17, "PBEsol": 109.75}, {"member": "amorphous HfO₂ with 6.7 OH per nm²", "note": "2p3/2 of Si in SiCl4, bonded to 4 Cl, and to 2 O of the surface; its sort is unchecked against measurements", "r²SCAN": 107.71, "HSE06": 107.83, "PBEsol": 107.44}], "agreement": {"margin": 0.1, "all methods": {"on_each_member's_sign": {"agree": 2, "disagree": 0}, "on_each_pair's_order": {"agree": 1, "disagree": 0}}, "HSE06 against r²SCAN": {"on_each_member's_sign": {"agree": 2, "disagree": 0}, "on_each_pair's_order": {"agree": 1, "disagree": 0}, "mean_difference": 0.115, "mean_absolute_difference_as_percent_of_the_mean_size": 0.1, "mean_absolute_difference_in_changes_between_members_as_percent_of_their_mean_size": 0.4}, "PBEsol against r²SCAN": {"on_each_member's_sign": {"agree": 2, "disagree": 0}, "on_each_pair's_order": {"agree": 1, "disagree": 0}, "mean_difference": -0.29, "mean_absolute_difference_as_percent_of_the_mean_size": 0.3, "mean_absolute_difference_in_changes_between_members_as_percent_of_their_mean_size": 1.7}}}, {"quantity": "shift from free SiCl4's Si bonded to 4 Cl, in eV", "methods_and_checks": ["Plane-wave PAW DFT in VASP 6.6.1, as the difference of total energies with and without a core hole, corrected on a surface for the hole's periodic images. Each functional takes the same structure, which r²SCAN+rVV10 in our DFT code relaxed, mostly from a learned potential's proposal. Each element's binding energies are tied to one measured line, so the functionals' agreement on their size shows little, and it's their changes between members that test them. The runs have a frozen core, and on our test molecules r²SCAN's 2p shifts of Al, Si, P and S were on average 6 to 7% larger than all-electron PySCF's, by up to 0.6 eV, and some metals' were off by as large a share or more. A small shift whose initial- and final-state parts nearly cancel can be off by a larger one. A member with unlike atoms of an element gives the sort that its note names. Unless the quantity names an element, that atom can be of another element from one member to the next, as the one that binds comes first. Outside metals each face has its own zero, its vacuum level, so a change of binding energy between faces includes that of their potentials, and spectra wouldn't show it as it stands. Members can differ in their site and coverage, and their own records have the known errors."], "members": [{"member": "amorphous HfO₂ with 6.7 F per nm²", "note": "2p3/2 of Si in SiCl4, bonded to 4 Cl; counted from free SiCl4's Si bonded to 4 Cl; its sort is unchecked against measurements", "r²SCAN": -0.14, "HSE06": -0.11, "PBEsol": -0.23}, {"member": "amorphous HfO₂ with 6.7 OH per nm²", "note": "2p3/2 of Si in SiCl4, bonded to 4 Cl, and to 2 O of the surface; counted from free SiCl4's Si bonded to 4 Cl; its sort is unchecked against measurements", "r²SCAN": -2.49, "HSE06": -2.45, "PBEsol": -2.55}], "agreement": {"margin": 0.1, "all methods": {"on_each_member's_sign": {"agree": 2, "disagree": 0}, "on_each_pair's_order": {"agree": 1, "disagree": 0}}, "HSE06 against r²SCAN": {"on_each_member's_sign": {"agree": 2, "disagree": 0}, "on_each_pair's_order": {"agree": 1, "disagree": 0}, "mean_difference": 0.035, "mean_absolute_difference_as_percent_of_the_mean_size": 2.7, "mean_absolute_difference_in_changes_between_members_as_percent_of_their_mean_size": 0.4}, "PBEsol against r²SCAN": {"on_each_member's_sign": {"agree": 2, "disagree": 0}, "on_each_pair's_order": {"agree": 1, "disagree": 0}, "mean_difference": -0.075, "mean_absolute_difference_as_percent_of_the_mean_size": 5.7, "mean_absolute_difference_in_changes_between_members_as_percent_of_their_mean_size": 1.3}}}, {"quantity": "Cl 2p3/2 binding energy from the clean face's vacuum level, in eV", "methods_and_checks": ["Plane-wave PAW DFT in VASP 6.6.1, as the difference of total energies with and without a core hole, corrected on a surface for the hole's periodic images. Each functional takes the same structure, which r²SCAN+rVV10 in our DFT code relaxed, mostly from a learned potential's proposal. Each element's binding energies are tied to one measured line, so the functionals' agreement on their size shows little, and it's their changes between members that test them. The runs have a frozen core, and on our test molecules r²SCAN's 2p shifts of Al, Si, P and S were on average 6 to 7% larger than all-electron PySCF's, by up to 0.6 eV, and some metals' were off by as large a share or more. A small shift whose initial- and final-state parts nearly cancel can be off by a larger one. A member with unlike atoms of an element gives the sort that its note names. Unless the quantity names an element, that atom can be of another element from one member to the next, as the one that binds comes first. Outside metals each face has its own zero, its vacuum level, so a change of binding energy between faces includes that of their potentials, and spectra wouldn't show it as it stands. Members can differ in their site and coverage, and their own records have the known errors."], "members": [{"member": "amorphous HfO₂ with 6.7 F per nm²", "note": "2p3/2 of Cl in SiCl4, bonded to Si, and to Hf of the surface; its sort is unchecked against measurements", "r²SCAN": 206.67, "HSE06": 206.69, "PBEsol": 206.54}, {"member": "amorphous HfO₂ with 6.7 OH per nm²", "note": "2p3/2 of Cl in SiCl4, bonded to Si, and to Hf of the surface; its sort is unchecked against measurements", "r²SCAN": 203.11, "HSE06": 203.13, "PBEsol": 203.12}], "agreement": {"margin": 0.1, "all methods": {"on_each_member's_sign": {"agree": 2, "disagree": 0}, "on_each_pair's_order": {"agree": 1, "disagree": 0}}, "HSE06 against r²SCAN": {"on_each_member's_sign": {"agree": 2, "disagree": 0}, "on_each_pair's_order": {"agree": 1, "disagree": 0}, "mean_difference": 0.02, "mean_absolute_difference_as_percent_of_the_mean_size": 0.0, "mean_absolute_difference_in_changes_between_members_as_percent_of_their_mean_size": 0.0}, "PBEsol against r²SCAN": {"on_each_member's_sign": {"agree": 2, "disagree": 0}, "on_each_pair's_order": {"agree": 1, "disagree": 0}, "mean_difference": -0.06, "mean_absolute_difference_as_percent_of_the_mean_size": 0.0, "mean_absolute_difference_in_changes_between_members_as_percent_of_their_mean_size": 3.9}}}, {"quantity": "shift from free SiCl4's Cl bonded to Si, in eV", "methods_and_checks": ["Plane-wave PAW DFT in VASP 6.6.1, as the difference of total energies with and without a core hole, corrected on a surface for the hole's periodic images. Each functional takes the same structure, which r²SCAN+rVV10 in our DFT code relaxed, mostly from a learned potential's proposal. Each element's binding energies are tied to one measured line, so the functionals' agreement on their size shows little, and it's their changes between members that test them. The runs have a frozen core, and on our test molecules r²SCAN's 2p shifts of Al, Si, P and S were on average 6 to 7% larger than all-electron PySCF's, by up to 0.6 eV, and some metals' were off by as large a share or more. A small shift whose initial- and final-state parts nearly cancel can be off by a larger one. A member with unlike atoms of an element gives the sort that its note names. Unless the quantity names an element, that atom can be of another element from one member to the next, as the one that binds comes first. Outside metals each face has its own zero, its vacuum level, so a change of binding energy between faces includes that of their potentials, and spectra wouldn't show it as it stands. Members can differ in their site and coverage, and their own records have the known errors."], "members": [{"member": "amorphous HfO₂ with 6.7 F per nm²", "note": "2p3/2 of Cl in SiCl4, bonded to Si, and to Hf of the surface; counted from free SiCl4's Cl bonded to Si; its sort is unchecked against measurements", "r²SCAN": -0.05, "HSE06": -0.03, "PBEsol": -0.16}, {"member": "amorphous HfO₂ with 6.7 OH per nm²", "note": "2p3/2 of Cl in SiCl4, bonded to Si, and to Hf of the surface; counted from free SiCl4's Cl bonded to Si; its sort is unchecked against measurements", "r²SCAN": -3.61, "HSE06": -3.6, "PBEsol": -3.58}], "agreement": {"margin": 0.1, "all methods": {"on_each_member's_sign": {"agree": 1, "disagree": 0, "too_close_to_tell": 1}, "on_each_pair's_order": {"agree": 1, "disagree": 0}}, "HSE06 against r²SCAN": {"on_each_member's_sign": {"agree": 1, "disagree": 0, "too_close_to_tell": 1}, "on_each_pair's_order": {"agree": 1, "disagree": 0}, "mean_difference": 0.015, "mean_absolute_difference_as_percent_of_the_mean_size": 0.8, "mean_absolute_difference_in_changes_between_members_as_percent_of_their_mean_size": 0.3}, "PBEsol against r²SCAN": {"on_each_member's_sign": {"agree": 1, "disagree": 0, "too_close_to_tell": 1}, "on_each_pair's_order": {"agree": 1, "disagree": 0}, "mean_difference": -0.04, "mean_absolute_difference_as_percent_of_the_mean_size": 3.8, "mean_absolute_difference_in_changes_between_members_as_percent_of_their_mean_size": 3.9}}}, {"quantity": "shift from the substrate's own line, of a surface atom that the species has changed, in eV", "methods_and_checks": ["Plane-wave PAW DFT in VASP 6.6.1, as the difference of total energies with and without a core hole, corrected on a surface for the hole's periodic images. Each functional takes the same structure, which r²SCAN+rVV10 in our DFT code relaxed, mostly from a learned potential's proposal. Each element's binding energies are tied to one measured line, so the functionals' agreement on their size shows little, and it's their changes between members that test them. The runs have a frozen core, and on our test molecules r²SCAN's 2p shifts of Al, Si, P and S were on average 6 to 7% larger than all-electron PySCF's, by up to 0.6 eV, and some metals' were off by as large a share or more. A small shift whose initial- and final-state parts nearly cancel can be off by a larger one. A member with unlike atoms of an element gives the sort that its note names. Unless the quantity names an element, that atom can be of another element from one member to the next, as the one that binds comes first. Outside metals each face has its own zero, its vacuum level, so a change of binding energy between faces includes that of their potentials, and spectra wouldn't show it as it stands. Members can differ in their site and coverage, and their own records have the known errors."], "members": [{"member": "amorphous HfO₂ with 6.7 F per nm²", "note": "4f7/2 of surface Hf bonded to 5 O and F, and to Cl of the species; its sort is unchecked against measurements", "r²SCAN": 0.71, "HSE06": 0.73, "PBEsol": 0.66}, {"member": "amorphous HfO₂ with 6.7 OH per nm²", "note": "4f7/2 of surface Hf bonded to 6 O, and to Cl of the species; its sort is unchecked against measurements", "r²SCAN": 0.56, "HSE06": 0.6, "PBEsol": 0.51}], "agreement": {"margin": 0.1, "all methods": {"on_each_member's_sign": {"agree": 2, "disagree": 0}, "on_each_pair's_order": {"agree": 1, "disagree": 0}}, "HSE06 against r²SCAN": {"on_each_member's_sign": {"agree": 2, "disagree": 0}, "on_each_pair's_order": {"agree": 1, "disagree": 0}, "mean_difference": 0.03, "mean_absolute_difference_as_percent_of_the_mean_size": 4.7, "mean_absolute_difference_in_changes_between_members_as_percent_of_their_mean_size": 13.3}, "PBEsol against r²SCAN": {"on_each_member's_sign": {"agree": 2, "disagree": 0}, "on_each_pair's_order": {"agree": 1, "disagree": 0}, "mean_difference": -0.05, "mean_absolute_difference_as_percent_of_the_mean_size": 7.9, "mean_absolute_difference_in_changes_between_members_as_percent_of_their_mean_size": 0.0}}}]}